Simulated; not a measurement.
{"film": "amorphous In–Zn oxide (In:Zn = 2:1)", "defect": "one F in place of an O", "series": "F atoms in place of O in amorphous In–Zn oxide (In:Zn = 2:1), from site to site", "method": "Plane-wave PAW DFT in our DFT code, at the one k-point (¼, ¼, ¼) and at the film's own fixed lattice. r²SCAN found the structures, with the middle of a smooth cutoff at 330 eV in the searches and then at 540 eV. HSE06, DD-PBE0 and HISS are single points at those structures, at 510 eV. DD-PBE0 has 1/ε∞ = 0.246 of exact exchange, by the film's calculated ε∞, and HISS is a double range-separated hybrid. An even number of electrons was relaxed without spin, and then tested for a lower magnetic state in r²SCAN, but not in the hybrids. \"HSE06, relaxed\" is no single point, but has each structure converged again in HSE06. At each charge DFT relaxed starting structures about the site. Where a first round of those gave a form of the wanted sort, with an even number of electrons, a learned potential proposed more. The lowest form of that sort was taken, which needn't be the lowest in the cell. Where hops were searched, it then settled, step by step, into any lower minimum that it reaches with its charge kept, either over less than 0.2 eV or, if that minimum is no hop away, by a way no higher than its lowest hop. The film wasn't annealed about it. At +1 it's the ion F⁻ at the chosen O's site, or within 2.5 Å of it. At −1, r²SCAN searched for a form that traps two further electrons on metals, of which one lies within 4.2 Å of that site or of the ion. Where there is none, or the level (+1/−1) lies over the conduction edge, it's a shallow donor as far as this search shows, and any such trap is at most metastable. Its starts had the ion at or beside its site, so that form and level are for an ion that has had no time to diffuse away. Parting into a neutral vacancy and a distant ion is often lower, and is estimated apart, where both were calculated. That adds the vacancy's formation energy to that of the added ion that is its cell's lowest in r²SCAN, with no interaction or barrier. Charge 0 wasn't searched, since all three traps of one electron that we tested gave it to the band in a larger cell. A formation energy has the Fermi level at the same method's conduction edge, counts F from ½F₂ and O from ½O₂ at rest, and has Kumagai and Oba's correction for a charge's images. A level (q/q′) is the Fermi level at which those charges' lowest forms tie. Unless they say otherwise, levels are counted from the same method's conduction edge in the perfect cell, with its atoms at rest, so a positive one is in the band. The valence edge is that cell's highest filled level, and a level under it means that the holes would rather be in the band. Two charges' forms may lie at different places, and what is calculated from both then includes the energy of that move. The edges are from a 2×2×2 mesh through Γ. Electrons that spread over more than a quarter of the atoms are the band's, and give no value. Atoms' charges and spins, lengths and harmonic wavenumbers are r²SCAN's, the last with all but the defect's own atoms held. A free energy adds the ideal gases, those atoms' modes and an O₂'s spin states, less the chosen O's three modes for each O of the film that those atoms include or replace, and no other change in the film's vibrations or edges. To see whether the glass itself had relaxed, each of r²SCAN's forms was undone and relaxed, which can miss a gain. A form one hop away wasn't, and may include one. It's the end of a hop that was recorded, and others may end lower. In, Ga and Zn count as bonded to O, F or N within 2.65, 2.35 and 2.5 Å, and to Cl within 0.35 more. Two anions are bonded within 2.1 Å, or 2.3 with Cl. A metal's count of O leaves out an added O₂. Its bond to O is broken or made if it passes that length by 0.15 Å on both sides. Coordinates are in Å from the middle of the defect's anions, or from the O that has most of a lone hole, as are a form's distances to the chosen site and to other forms. The film's change leaves out any atom that is added or taken out, with its bonds.", "film's_making": "The film is modelled by 8 cubic, periodic and stoichiometric cells of 168 atoms, with no surface and no hydrogen of their own. A learned potential cooled each from a melt, at 30 K/ps from 1,900 to 700 K, at no pressure. Most compositions were cooled more slowly, but those like this one then tend to crystallise. r²SCAN relaxed the cells to zero pressure, though a cube keeps a shear stress of about 1 GPa, and aged them: it put a vacancy (neutral, and +2) or a proton at each O, or a hydride beside each metal atom, relaxed, undid that and relaxed again, and kept any form that was over 0.04 eV lower with no O–O or metal–metal bond. A wider search can still find lower ones. A sputtered or ALD film isn't made so, and its structure may differ.", "known_errors": "At 30 sites of ten such defects in three compositions, r²SCAN's search was repeated with up to twice the starts and other random shakes. Of their 55 forms, 51 kept their energy within 0.05 eV. The other four differed by 0.3 to 0.5 eV (20 to 35% of r²SCAN's mean gap), two each way, so a search can miss a lower form. The two that fell were among the five traps beside F or Cl, so the level (+1/−1) may well be too high, there by 0.15 eV. In cells four times as large, relaxed again in r²SCAN at the lower cutoff and with no new search, 55 formation energies moved by 0.13 eV, and 39 levels by 0.12 (root mean squares; both about 9% of that gap). Those of charged added O, of two holes and of two trapped electrons moved by up to 0.5. At the same structures, 16 r²SCAN levels differed in VASP by 0.04 eV, and 47 formation energies by 0.08 (root mean squares; 3 and 6% of that gap). From each method's conduction edge, 27 two-electron levels of added O, and of N, F or Cl in an O's place, lay on average 0.60 eV higher in r²SCAN than in the RPA with G₀W₀'s edge, and 0.42 higher in HSE06 (20 and 14% of G₀W₀'s gap). DD-PBE0's and HISS's differed from the RPA's by 2 and 4% of it (root mean squares).", "lab_check": "No energy or level of this defect in an amorphous film was compared with a measurement, so those and their trends with composition are unchecked. In crystals, the enthalpies of making ZnF₂ and GaF₃ from their metals' oxides and F₂, with O₂ given off, were compared with measured ones, at 298 K and with r²SCAN's harmonic modes. HSE06's were 2.5% off (0.05 eV for each F; a root mean square), within our bar of 0.2 eV, r²SCAN's and DD-PBE0's 3%, and HISS's 6%. In crystalline In₂O₃ and ZnO, r²SCAN's search found no form that traps further electrons. That agrees with measured films of In₂O₃ and (Mg,Zn)O, in which F is a shallow donor, though most of their F gives no carrier. HSE06's gap of amorphous InGaZnO₄ is 21% under measured ones, and DD-PBE0's and HISS's are 8 to 9% over.", "cell": {"atoms": "In48 Zn24 O96", "side_Å": 13.08, "film's_density_g/cm³": 6.48}, "site": "cell 8, site 97 (In3), an O that was chosen at random, apart from its cell's others", "that_O_in_the_perfect_film": {"its_metals_(and_how_many_O_each_has)": "In at 2.04 Å (6 O), In at 2.05 Å (5 O), In at 2.11 Å (5 O)", "Bader_charge_e": -1.3, "electron's_potential_energy_over_the_mean_at_O_eV": 0.37, "atoms_within_3.5_Å_of_it_xyz": "O 0.00 0.00 0.00; In -0.49 1.53 1.26; In 1.38 -0.60 -1.40; In -0.54 -1.76 1.02; O 0.50 -2.67 -0.72; O -0.67 -0.47 2.71; O 2.91 -0.99 -0.08; O 1.48 1.45 2.38; O -2.51 1.80 0.69; O 0.33 3.19 0.12; O -2.64 -1.73 0.61; O -2.60 -0.07 -1.96; O 0.33 -1.12 -3.07; Zn 1.55 2.67 -1.38; O 1.99 1.15 -2.53"}, "cell's_gap_eV": {"r²SCAN": 0.83, "HSE06": 1.89, "DD-PBE0": 2.54, "HISS": 2.77, "HSE06, relaxed": 1.99}, "calculated_static_permittivity_in_the_correction": 14.2, "charges": [{"charge": "+1", "starting_structures": "26, of which 1 went to another place or bonding", "it_is": "a fluoride ion", "its_anions": [{"atom": "F", "its_metals_(and_how_many_O_each_has)": "In at 2.15 Å (5 O), In at 2.18 Å (5 O), In at 2.36 Å (4 O)", "Bader_charge_e": -0.8}], "from_the_chosen_site_Å": 0.09, "film's_change": {"furthest_move": "In by 0.25 Å"}, "atoms_within_3.5_Å_xyz": "F 0.00 0.00 0.00; In -0.56 1.54 1.40; In 1.46 -0.77 -1.43; In -0.68 -1.93 1.18; O 0.40 -2.62 -0.59; O -0.70 -0.41 2.66; O 2.87 -1.01 0.04; O 0.26 3.11 0.17; O -2.52 1.72 0.73; O 1.43 1.43 2.42; O 0.20 -1.14 -2.96; O -2.65 -0.05 -1.89; O -2.70 -1.71 0.67; Zn 1.53 2.60 -1.29; O 1.94 1.09 -2.44", "its_own_atoms'_wavenumbers_cm⁻¹": [432, 230, 164], "formation_energy_eV": {"r²SCAN": -1.71, "HSE06": -1.49, "DD-PBE0": -1.2, "HISS": -1.13, "HSE06, relaxed": -1.47}, "of_which_the_images'_correction_in_r²SCAN_eV": 0.1, "to_add_for_a_free_energy_eV": {"against": "1 bar of F₂ and 0.2 bar of O₂", "100 °C": -0.07, "250 °C": -0.1, "400 °C": -0.12}}, {"charge": "−1", "starting_structures": "40, of which 27 shared their charge with a band, or had no bond to hold it", "it_is": "a fluoride ion, with two electrons trapped near it", "its_anions": [{"atom": "F", "its_metals_(and_how_many_O_each_has)": "Zn at 1.98 Å (4 O), Zn at 2.16 Å (4 O), Zn at 2.47 Å (4 O)", "Bader_charge_e": -0.82}], "trapped_electrons": {"of_the_highest_filled_level": "In with 4 O has 20% (and gains 0.61 e), In with 5 O has 16% (and gains 0.50 e)", "closest_of_those_metals": "In–In at 2.95 Å, against 3.88 in the perfect film"}, "from_the_chosen_site_Å": 3.24, "film's_change": {"furthest_move": "In by 0.55 Å", "move_over_0.5_Å": "2 In", "bonds_made": "1 In–O"}, "atoms_within_3.5_Å_xyz": "F 0.00 0.00 0.00; Zn 1.70 0.42 0.92; Zn -1.16 0.77 -1.65; Zn -0.83 1.93 1.30; Zn 1.22 -1.34 -1.78; O -2.24 1.31 0.04; O 2.39 -1.20 -0.14; O -0.70 -1.00 -2.41; O 0.48 1.06 2.58; Zn -1.21 -2.40 -1.12; O 0.56 2.90 0.38; In 1.18 -2.51 1.32; O 0.03 2.14 -2.48; O 0.40 -3.21 -0.49; O -2.49 -2.23 0.40; In -3.23 -0.27 1.04; In -0.25 -0.90 3.34", "its_own_atoms'_wavenumbers_cm⁻¹": [381, 225, 137], "trapped_electrons'_Kohn–Sham_level_from_the_conduction_edge_eV": {"r²SCAN": -0.28, "HSE06": -0.82, "DD-PBE0": -1.45, "HISS": -1.33, "HSE06, relaxed": -1.0}, "formation_energy_eV": {"r²SCAN": 0.61, "HSE06": 0.54, "DD-PBE0": 0.25, "HISS": 0.49, "HSE06, relaxed": 0.48}, "of_which_the_images'_correction_in_r²SCAN_eV": 0.09, "to_add_for_a_free_energy_eV": {"against": "1 bar of F₂ and 0.2 bar of O₂", "100 °C": -0.08}}], "between_the_charges'_forms_in_r²SCAN_Å": {"+1 and −1": 3.2}, "levels_from_the_conduction_edge_eV": {"(+1/−1)": {"r²SCAN": 1.16, "HSE06": 1.01, "DD-PBE0": 0.73, "HISS": 0.81, "HSE06, relaxed": 0.97}}, "stablest_of_these_charges_at_the_conduction_edge,_before_any_hop": {"r²SCAN": "+1", "HSE06": "+1", "DD-PBE0": "+1", "HISS": "+1", "HSE06, relaxed": "+1"}, "those_methods_agree_on_it": true, "formation_energy_of_this_site's_bare_vacancy,_before_any_settling_elsewhere,_by_charge_eV": {"+2": {"r²SCAN": 2.2, "HSE06": 2.56, "DD-PBE0": 3.14, "HISS": 3.75}, "0": {"r²SCAN": 2.75, "HSE06": 2.74, "DD-PBE0": 2.75, "HISS": 3.37}}, "energy_of_filling_it_from_½F₂,_with_electrons_at_the_conduction_edge_eV": {"from charge 0 to +1": {"r²SCAN": -4.46, "HSE06": -4.23, "DD-PBE0": -3.95, "HISS": -4.5}, "from charge +2 to +1": {"r²SCAN": -3.91, "HSE06": -4.05, "DD-PBE0": -4.34, "HISS": -4.88}}, "if_it_parts_into_that_vacancy_and_a_distant_ion": {"added_ions_compared_in_this_cell": 2, "formation_energy_of_the_lowest_at_−1_eV": {"r²SCAN": -3.47, "HSE06": -3.37, "DD-PBE0": -3.67, "HISS": -4.01, "HSE06, relaxed": -3.34}, "its_sum_with_the_neutral_vacancy's_eV": {"r²SCAN": -0.72, "HSE06": -0.63, "DD-PBE0": -0.92, "HISS": -0.64}, "that_sum_over_the_searched_form_at_−1_eV": {"r²SCAN": -1.33, "HSE06": -1.16, "DD-PBE0": -1.17, "HISS": -1.13}, "level_(+1/−1)_with_that_sum,_from_the_conduction_edge_eV": {"r²SCAN": 0.5, "HSE06": 0.43, "DD-PBE0": 0.14, "HISS": 0.24}, "note": "The bare vacancy is shallow in r²SCAN, so the band may take its electrons."}, "notes": ["At charge −1 the ion lies 3.2 Å from its site, so that form may be better seen as an added ion near a neutral vacancy.", "At charge −1, in r²SCAN, the highest filled level lies over the conduction edge or within 0.3 eV of it, so in a larger cell the band may take its electrons.", "In r²SCAN, HSE06, DD-PBE0, HISS and relaxed HSE06 it's a shallow donor here, unless the ion can leave its site behind, and this form at −1 is at most metastable."], "note_on_the_runs": "A run of rough relaxations has up to four, with the time of all and the steps of the longest.", "run_times": ["rough r²SCAN relaxations of a search, in our DFT code, 29 runs (168 atoms): 63 to 2,456 s each on 4 vCPUs (AMD EPYC, Intel Xeon).", "relaxations with a learned potential, and not DFT (168 atoms): 7 s on one shared H100.", "r²SCAN relaxation and single point, in our DFT code, 3 runs (168 atoms): 252 to 260 s each on 8 vCPUs (AMD EPYC).", "single points in HSE06, DD-PBE0, HISS, with the search for lower states, in our DFT code, 2 runs (168 atoms): 41 to 45 s each on one H100.", "HSE06 relaxation and single point, in our DFT code, 2 runs (168 atoms): 23 to 25 s each on one H100.", "r²SCAN force constants by finite differences, in our DFT code, 3 runs (168 atoms): 273 to 540 s each on 8 vCPUs (AMD EPYC, Intel Xeon).", "the molecule F₂ in each method, with its modes, in our DFT code (2 atoms): 208 s on 8 vCPUs (AMD EPYC 9755).", "the molecule O₂ in each method, in our DFT code (2 atoms): 246 s on 8 vCPUs (AMD EPYC).", "single points in HSE06, DD-PBE0, HISS, with the search for lower states, in our DFT code (168 atoms): 52 s on one H200.", "HSE06 relaxation and single point, in our DFT code (168 atoms): 20 s on one H200.", "single points in r²SCAN, HSE06, DD-PBE0, HISS, with the search for lower states, in our DFT code (168 atoms): 125 s on one H200.", "single points in HSE06, with the search for lower states, in our DFT code (168 atoms): 38 s on one H200."]}